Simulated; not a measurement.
{"formula": "CaCO3·6H2O", "space_group": "C2/c", "property": "orbital make-up of the electronic states", "method": {"name": "r²SCAN+rVV10, with Löwdin's projections of the states", "program": "our DFT code", "known_error": "In our tests on 61 crystals, our DFT code and VASP agreed within 0.05 eV on a centre and 1 point on a share nine times in ten, but another choice of orbitals often changes a share by 10 to 60% of itself, and typically moves a centre by 0.1 eV, or by 0.3 for an early metal's d and 0.7 for a metal's p."}, "notes": ["Our DFT code projects the states on free atoms' orbitals, made orthogonal by Löwdin's method, and our own script averages over energy, so counts and shares are approximate.", "A shell's centre is the mean energy of the middle 80% of its filled states, over all its element's atoms, and its marks are the means around their 10% and 90% points. Its count includes its share of the bonds, so a formally empty shell has one too.", "What a shell has below the lowest energy that is counted, as in the 2s bands of N, O and F, is left out, so its count can be short.", "Energies are from the valence-band top, and states are counted down to −12 eV. A shell may have gaps between its marks, so its centre is a mean and needn't be a level. Weight in a distant band can pull a mark far out, and the centre too.", "The shares of the highest filled and the lowest empty state are means over any states that are degenerate with them. Those within 0.3 eV can differ, since a flatter band nearby can outweigh that state.", "The empty d shell of Ca is projected on for the shares, and not for the counts.", "The d shell of Ca is wide enough to take in part of the neighbours' states, so its weight in the filled states can be too high.", "The remaining notes are on the crystal's structure and ground state.", "In a crystal of molecules, the gap in r²SCAN+rVV10 was typically 35 to 45% narrower than by G₀W₀ in our tests."], "caution": "Some of these results are doubtful; see the notes after them.", "structure": {"cell": {"a": 8.599, "b": 8.222, "c": 10.83, "beta": 110.64}, "sites": [["Ca", "4e", 0, 0.1496, 0.25], ["H", "8f", 0.0779, 0.1902, 0.0012], ["H", "8f", 0.1257, 0.3974, 0.6497], ["H", "8f", 0.1289, 0.4941, 0.334], ["H", "8f", 0.1567, 0.3394, 0.0945], ["H", "8f", 0.1857, 0.4075, 0.5266], ["H", "8f", 0.2149, 0.1155, 0.6419], ["C", "4e", 0, 0.8064, 0.25], ["O", "4e", 0, 0.6503, 0.25], ["O", "8f", 0.0242, 0.1135, 0.6561], ["O", "8f", 0.1242, 0.2252, 0.0939], ["O", "8f", 0.1729, 0.3852, 0.3636], ["O", "8f", 0.2097, 0.4444, 0.618]], "relaxed_in": "r²SCAN+rVV10", "starting_structure": "a measured one from the Crystallography Open Database"}, "values": {"filled_shells": {"H 1s": {"electrons_per_atom": 0.4, "centre_eV": -6.87, "lower_mark_eV": -8.1, "upper_mark_eV": -3.9}, "C 2p": {"electrons_per_atom": 1.4, "centre_eV": -5.38, "lower_mark_eV": -7.1, "upper_mark_eV": -4.1}, "O 2p": {"electrons_per_atom": 5.0, "centre_eV": -3.36, "lower_mark_eV": -7.4, "upper_mark_eV": -0.9}}, "shares_within_0.3_eV_of_the_valence_band_top_percent": {"O 2p": 96, "Ca 3d": 2, "H 1s": 1, "the rest": 1}, "shares_within_0.3_eV_of_the_conduction_band_bottom_percent": {"H 1s": 38, "O 2p": 4, "C 2p": 1, "Ca 3d": 1, "the rest": 56}, "shares_of_the_highest_filled_state_percent": {"O 2p": 97, "Ca 3d": 2, "H 1s": 1, "the rest": 1}, "shares_of_the_lowest_empty_state_percent": {"H 1s": 37, "O 2p": 2, "Ca 3d": 1, "the rest": 60}}, "ground_state": {"method": "r²SCAN+rVV10", "program": "our DFT code", "energy_above_hull_meV_per_atom": 0, "magnetic_order": "none"}, "notes_on_the_results": {"notes": ["The rest of the states lies in shells that aren't named, such as most elements' outer s, or in no orbital, as between the atoms. At the conduction-band bottom it is so large that the named shells are a poor description. Most metals' empty p shells aren't projected on, so their neighbours' counts and shares take in part of that weight.", "The remaining notes are on the crystal's structure and ground state.", "Its volume ends 5% smaller than in the measured structure from which it began. The calculation leaves out thermal and zero-point expansion."]}, "run_times": {"this_property": ["Our DFT code, r²SCAN+rVV10 single point with density of states, 2 runs (46 atoms, 75 k-points, 600-point k-mesh for the density of states): 35 to 99 s each on 16 vCPUs.", "Of these, the runs added for the analysis of the shells (methods run: r²SCAN+rVV10) used 26 vCPU-minutes.", "Of these, the runs added for the analysis of the band edges (methods run: r²SCAN+rVV10) used 9.3 vCPU-minutes.", "A calculation may also rest on runs that weren't added for it."]}}